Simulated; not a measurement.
{"formula": "GdFe5P3", "space_group": "Pnma", "property": "magnetic ground state among collinear orders", "method": {"name": "r²SCAN", "program": "dft", "known_error": "On metals of V to Ni other than oxides and halides in our tests, it told rightly whether a magnet has a net moment or is an antiferromagnet in 82 of 96, made strong magnets' net moments 14% too large on average, and gave moments to 13 of 22 that have no magnetic order. Its competing phases and elements may have used any of our builds. Put on one zero, their energies agreed within 0.13 meV per atom in nine of ten, but about one magnetic run in fifty ended in another state."}, "notes": ["The moments are spins alone, and a site's is that within a sphere whose radius is about 0.4 of its atom's shortest bond.", "A label such as Fe1 counts that element's sites, in the structure's order.", "r²SCAN puts the magnetic metals Cr, Fe and Co too low in energy beside many of their compounds, so one that has been made can seem unstable, most of all where that element is among its competing phases.", "Plain r²SCAN's moments in the antiferromagnetic metals that we tested were about right where the measured ones are large, but 1 to 2 μB too high where those are about 2 μB or less. Plain r²SCAN also gives moments, small or large, to many metals that have no magnetic order."], "caution": "Some of these results are doubtful; see the notes after them.", "values": {"magnetic_order": "antiferromagnetic", "kind_of_order_is_decided_in_this_method": true, "net_moment_μB_per_formula_unit": 0.0, "site_moments_μB": {"Gd": [7.02, -7.02], "Fe1": [2.54, -2.54], "Fe2": [2.48, -2.48], "Fe3": [2.29, -2.29], "Fe4": [2.94, -2.94], "Fe5": [2.63, -2.63], "P2": [0.04, -0.04]}, "list_of_orders": [{"order": "the ground state's order (spins opposed in none of the Fe3–Fe3 pairs at 2.54 Å, none of the Fe2–Fe3 pairs at 2.55 Å, all of the Fe3–Fe4 pairs at 2.81 Å and all of the Fe3–Gd pairs at 3.11 Å)", "energy_meV_per_magnetic_atom": -85}, {"order": "spins opposed in none of the Fe3–Fe3 pairs at 2.54 Å, none of the Fe2–Fe3 pairs at 2.55 Å, all of the Fe3–Fe4 pairs at 2.81 Å and none of the Fe3–Gd pairs at 3.11 Å", "energy_meV_per_magnetic_atom": -81}, {"order": "Fe opposed to Gd (spins opposed in none of the Fe3–Fe3 pairs at 2.54 Å, none of the Fe2–Fe3 pairs at 2.55 Å, none of the Fe3–Fe4 pairs at 2.81 Å and all of the Fe3–Gd pairs at 3.11 Å)", "energy_meV_per_magnetic_atom": -16.9}, {"order": "parallel spins", "energy_meV_per_magnetic_atom": 0}, {"order": "spins opposed in all of the Fe3–Fe3 pairs at 2.54 Å, none of the Fe2–Fe3 pairs at 2.55 Å, none of the Fe3–Fe4 pairs at 2.81 Å and none of the Fe3–Gd pairs at 3.11 Å", "energy_meV_per_magnetic_atom": 10.0}]}, "structure": {"cell": {"a": 12.338, "b": 3.637, "c": 10.788}, "sites": [["Gd", "4c", 0.2076, 0.25, 0.0879], ["Fe", "4c", 0.1823, 0.25, 0.7906], ["Fe", "4c", 0.1895, 0.25, 0.3814], ["Fe", "4c", 0.4354, 0.25, 0.9639], ["Fe", "4c", 0.4774, 0.25, 0.2204], ["Fe", "4c", 0.4967, 0.25, 0.5901], ["P", "4c", 0.1151, 0.25, 0.5889], ["P", "4c", 0.3779, 0.25, 0.7641], ["P", "4c", 0.3799, 0.25, 0.4115]], "relaxed_in": "r²SCAN", "starting_structure": "a calculated one from the Materials Project"}, "ground_state": {"method": "r²SCAN", "program": "dft", "energy_above_hull_meV_per_atom": 21}, "notes_on_the_results": {"notes": ["By their coarse meshes of k-points, the list's energies can be several meV off.", "Fe spins are parallel out to 2.79 Å, and opposed in all of the Fe3–Fe4 pairs at 2.81 Å and in all of the Fe2–Fe4 pairs at 2.84 Å. Gd spins are parallel out to 5.76 Å, and opposed in all of the Gd–Gd pairs at 5.79 Å and in all at 7.09 Å.", "This is the lowest state found from 104 collinear starts. The list's distances and energies, per Gd or Fe atom, are from rougher runs with fewer k-points, on one structure close to the final one. With the two compared states relaxed and with the full k-points, this state lies 56 meV per Gd or Fe atom below the state whose large Gd and Fe spins are parallel. The list leaves out further states, from +28 up."]}}